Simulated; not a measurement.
{"title": "N in place of Sb, by its depth in InSb(110)", "sort": "surface segregation", "process": "epitaxy on InSb from the vapour, or its doping, pretreatment or contamination", "equation": "N (deep) + Sb (shallow) → N (shallow) + Sb (deep)", "surface": "InSb(110): unreconstructed, and the face of cleavage rather than the usual one of growth. It is clean.", "series": [{"series": "surface segregation, as the crystal changes (dopant: N; its sublattice: anion sites; face: (110); cover: none)", "what_changes": "the crystal", "here": "InSb"}, {"series": "surface segregation, as the dopant changes (its sublattice: anion sites; crystal: InSb; face: (110); cover: none)", "what_changes": "the dopant", "here": "N"}], "method": {"slab": "The slab has 9 atomic layers, and was built at the bulk's r²SCAN+rVV10 lattice constants. Its lowest layer is held, as is the underside's ending of H. The top's reconstruction and cover were chosen, and weren't tested against others. The dopant was relaxed from the lattice's sites. No other form, such as an interstitial, was searched for. For this record DFT relaxed all but the 24 held atoms of the slab's 120 (In₅₄Sb₅₃NH₁₂), in a periodic cell of 13.83 by 13.04 Å at 90° (1.80 nm²) that is 32.5 Å high.", "dft": "Plane-wave PAW DFT in our DFT code, with a cutoff of 510 eV (around which the plane waves fade out), a 2×2 mesh of k-points shifted from Γ by 0.5 and 0.5 of a step, Gaussian smearing of 0.02 eV and a dipole correction. Structures were converged on r²SCAN+rVV10's own forces, to 0.03 eV/Å unless a doubt says otherwise, by our optimiser, in which a learned potential only chooses the next point. Each energy is then a single point with a search for lower electronic states, magnetic ones included. The values in HSE06-D3(BJ), rev-vdW-DF2 and RPBE are such single points on r²SCAN+rVV10's structures, and not those methods' own minima or saddles. RPBE has no dispersion term, so can put a state that dispersion binds, as it does a large adsorbed molecule, far too high.", "search": "Each slab was relaxed by DFT from the built lattice, with no search for rebuilt forms, so a lower form may exist."}, "known_errors": ["This sort of step missed our check against measurements. Against 6 measured segregation enthalpies on Si(001) and Ge(001), r²SCAN+rVV10 was off by 0.29 eV on average (53% of their mean size), and too low in 4. On the same structures the error was 0.30 eV (53%) in HSE06-D3(BJ), 0.26 eV (47%) in rev-vdW-DF2, 0.28 eV (51%) in RPBE. Of 9 differences over 0.3 eV between those cases, r²SCAN+rVV10 had the right sign in 8, and was off by 0.39 eV (72%) on average. The references are all one laboratory's, from growth that may not have reached equilibrium, and no compound was checked.", "On our structures, mostly of non-metals, VASP's single points repeated 133 of r²SCAN+rVV10's barriers to 0.008 eV on average (1% of their mean size), and 159 reaction energies to 0.012 eV (1%). A finer k-mesh moved such values by under 0.01 eV on average (under 1%), and by 0.17 eV at most.", "Segregation energies can depend more on the k-mesh than that average, where the dopant gives a carrier. A dopant can also give its carrier to the surface's own states, and its energy then needn't have levelled off by the deep reference's layer.", "Energies are electronic ones, extrapolated to no smearing, with no zero-point, thermal or entropy terms and no spin–orbit coupling. They hold for this slab and coverage, and the slab's size wasn't varied for this case."], "values": [{"quantity": "segregation energy to the top atomic layer", "definition": "The neutral slab's energy with the N atom there, less that with it in the sixth atomic layer, so it's negative where the shallower site is favoured. There is one N atom to 180 Å² of the face, so neither state is the dilute bulk's.", "eV": {"r²SCAN+rVV10": -0.19, "HSE06-D3(BJ)": -0.39, "rev-vdW-DF2": -0.04, "RPBE": -0.12}, "agreement": "The slab's 3 methods with dispersion agree on the sign, and span 0.35 eV, or 184% of r²SCAN+rVV10's value. RPBE, without dispersion, has the same sign as r²SCAN+rVV10."}, {"quantity": "segregation energy to the second atomic layer", "definition": "As for the value before, at this site.", "eV": {"r²SCAN+rVV10": -0.36, "HSE06-D3(BJ)": -0.41, "rev-vdW-DF2": -0.28, "RPBE": -0.29}, "agreement": "The slab's 3 methods with dispersion agree on the sign, and span 0.13 eV, or 36% of r²SCAN+rVV10's value. RPBE, without dispersion, has the same sign as r²SCAN+rVV10."}, {"quantity": "segregation energy to the third atomic layer", "definition": "As for the value before, at this site.", "eV": {"r²SCAN+rVV10": 0.08, "HSE06-D3(BJ)": 0.05, "rev-vdW-DF2": 0.09, "RPBE": 0.11}, "agreement": "The slab's 3 methods with dispersion agree on the sign, and span 0.04 eV. RPBE, without dispersion, has the same sign as r²SCAN+rVV10."}, {"quantity": "segregation energy to the fourth atomic layer", "definition": "As for the value before, at this site.", "eV": {"r²SCAN+rVV10": -0.06, "HSE06-D3(BJ)": -0.07, "rev-vdW-DF2": -0.06, "RPBE": -0.06}, "agreement": "The slab's 3 methods with dispersion agree on the sign, and span 0.01 eV. RPBE, without dispersion, has the same sign as r²SCAN+rVV10."}], "states": {"about": "All of these are r²SCAN+rVV10's, unless a key names another method. An atom's number is its place in the cell, and a bonded neighbour is any atom within about 1.3 times the sum of the covalent radii, which at a saddle can be a mere contact. A slab's gap and edges are those of the whole thin slab at its k-points, surface states and underside included, so they aren't the material's own. Those points omit Γ, so they can overstate even the slab's gap, and serve only to compare states. The dipole is the whole cell's, and is positive where its positive end is on top.", "each": [{"state": "N in the top atomic layer", "formula": "In₅₄Sb₅₃NH₁₂", "forms_relaxed_by_dft": 1, "bonded_neighbours_Å": {"N4": "In7 2.11, In8 2.11, In16 2.14"}, "bader_charges_e": {"N4": -1.43}, "gap_eV": {"r²SCAN+rVV10": 1.04, "HSE06-D3(BJ)": 1.35}, "band_edges_from_the_vacuum_eV": {"r²SCAN+rVV10": {"highest_filled": -4.81, "lowest_empty": -3.77}, "HSE06-D3(BJ)": {"highest_filled": -4.92, "lowest_empty": -3.57}}, "dipole_e_Å": 0.32, "positions_Å": "N4 2.31 4.82 25.12; In7 0.39 5.70 25.14; In8 4.22 5.70 25.14; In16 2.30 3.26 23.66"}, {"state": "N in the second atomic layer", "formula": "In₅₄Sb₅₃NH₁₂", "forms_relaxed_by_dft": 1, "bonded_neighbours_Å": {"N20": "In8 2.19, In32 2.25, In23 2.26, In22 2.26"}, "bader_charges_e": {"N20": -1.44}, "gap_eV": {"r²SCAN+rVV10": 0.93, "HSE06-D3(BJ)": 1.22}, "band_edges_from_the_vacuum_eV": {"r²SCAN+rVV10": {"highest_filled": -4.97, "lowest_empty": -4.04}, "HSE06-D3(BJ)": {"highest_filled": -5.08, "lowest_empty": -3.85}}, "dipole_e_Å": 0.19, "positions_Å": "In8 4.61 6.46 24.74; N20 4.61 8.05 23.24; In22 2.76 9.33 23.44; In23 6.46 9.33 23.44; In32 4.61 6.72 21.42"}, {"state": "N in the third atomic layer", "formula": "In₅₄Sb₅₃NH₁₂", "forms_relaxed_by_dft": 1, "bonded_neighbours_Å": {"N28": "In40 2.25, In16 2.25, In32 2.27, In31 2.27"}, "bader_charges_e": {"N28": -1.42}, "gap_eV": {"r²SCAN+rVV10": 0.81, "HSE06-D3(BJ)": 1.09}, "band_edges_from_the_vacuum_eV": {"r²SCAN+rVV10": {"highest_filled": -4.93, "lowest_empty": -4.12}, "HSE06-D3(BJ)": {"highest_filled": -5.04, "lowest_empty": -3.95}}, "dipole_e_Å": 0.23, "positions_Å": "In16 2.30 3.52 22.98; N28 2.30 4.80 21.12; In31 0.44 6.08 21.12; In32 4.17 6.08 21.12; In40 2.30 3.46 19.31"}, {"state": "N in the fourth atomic layer", "formula": "In₅₄Sb₅₃NH₁₂", "forms_relaxed_by_dft": 1, "bonded_neighbours_Å": {"N44": "In32 2.24, In56 2.25, In47 2.27, In46 2.27"}, "bader_charges_e": {"N44": -1.42}, "gap_eV": {"r²SCAN+rVV10": 0.8, "HSE06-D3(BJ)": 1.08}, "band_edges_from_the_vacuum_eV": {"r²SCAN+rVV10": {"highest_filled": -4.95, "lowest_empty": -4.15}, "HSE06-D3(BJ)": {"highest_filled": -5.06, "lowest_empty": -3.98}}, "dipole_e_Å": 0.23, "positions_Å": "In32 4.61 6.71 20.63; N44 4.61 8.03 18.83; In46 2.75 9.33 18.86; In47 6.47 9.33 18.87; In56 4.61 6.72 17.00"}, {"state": "N in the sixth atomic layer", "formula": "In₅₄Sb₅₃NH₁₂", "forms_relaxed_by_dft": 1, "bonded_neighbours_Å": {"N68": "In56 2.25, In80 2.25, In71 2.27, In70 2.27"}, "bader_charges_e": {"N68": -1.42}, "gap_eV": {"r²SCAN+rVV10": 0.79, "HSE06-D3(BJ)": 1.07}, "band_edges_from_the_vacuum_eV": {"r²SCAN+rVV10": {"highest_filled": -4.94, "lowest_empty": -4.14}, "HSE06-D3(BJ)": {"highest_filled": -5.05, "lowest_empty": -3.97}}, "dipole_e_Å": 0.24, "positions_Å": "In56 4.61 6.71 16.05; N68 4.61 8.02 14.22; In70 2.75 9.32 14.23; In71 6.47 9.32 14.23; In80 4.61 6.70 12.39"}]}, "run_times": ["r²SCAN+rVV10 relaxation in our DFT code, with the learned potential PET-MAD choosing the steps, 5 runs (120 atoms): 298 to 956 s each on 16 vCPUs (AMD EPYC, Intel Xeon).", "r²SCAN+rVV10 single point in our DFT code, with a search for lower electronic states, 5 runs (120 atoms): 227 to 427 s each on 16 vCPUs (AMD EPYC).", "rev-vdW-DF2 single point in our DFT code, with a search for lower electronic states, 5 runs (120 atoms): 391 to 969 s each on 16 vCPUs (Intel Xeon).", "RPBE single point in our DFT code, with a search for lower electronic states, 5 runs (120 atoms): 203 to 408 s each on 16 vCPUs (AMD EPYC, Intel Xeon).", "HSE06-D3(BJ) single point in our DFT code, with a search for lower electronic states, 5 runs (120 atoms): 46 to 50 s each on one H100."]}